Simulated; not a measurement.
{"formula": "BaAg6F12", "space_group": "R-3m", "property": "effective masses", "method": {"name": "r²SCAN without spin–orbit coupling or phonons, as the bare bands' conductivity masses, averaged over each edge's carriers at 300 K", "program": "The DFT code and BoltzTraP2 26.3.1", "known_error": "We have no test on magnets, whose masses depend strongly on the functional."}, "notes": ["A carrier's mass is the harmonic mean over directions.", "The distance to the next band is the least at one k-point, among the states within 0.1 eV of the edge.", "The masses are averaged over magnetic domains.", "The moments are held in their order, which a real crystal may have lost at 300 K. Another order, even of nearly the same energy, can halve or double a heavy mass.", "Coordinates of k are in the reciprocal axes of the conventional cell.", "The remaining notes are on the crystal's structure and ground state.", "r²SCAN can choose the wrong magnetic order, or give one to a crystal that really has none."], "caution": "Some of these results are doubtful; see the notes after them.", "values": {"electron_mass_mₑ": 1.8, "electron_masses_by_direction_mₑ": {"in the ab plane": 1.2, "along c": 41}, "electron_density_of_states_mass_mₑ": 3.8, "effective_density_of_conduction_states_at_300_K_per_cm3": 1.9e+20, "conduction_bottom_at": "Γ", "distance_to_the_next_conduction_band_of_its_spin_eV": 0.62, "hole_mass_mₑ": 0.97, "hole_masses_by_direction_mₑ": {"in the ab plane": 0.65, "along c": 44}, "hole_density_of_states_mass_mₑ": 5.4, "effective_density_of_valence_states_at_300_K_per_cm3": 3.2e+20, "valence_top_at": "near k = (0.37, 0.31, 0.22)", "distance_to_the_next_valence_band_of_its_spin_eV": 0.25}, "structure": {"cell": {"a": 11.187, "c": 7.666}, "sites": [["Ag", "18h", 0.1249, 0.8751, 0.6556], ["Ba", "3a", 0, 0, 0], ["F", "18f", 0.2468, 0, 0], ["F", "18h", 0.0824, 0.9176, 0.3244]], "relaxed_in": "r²SCAN", "starting_structure": "a calculated one from the Alexandria database"}, "ground_state": {"method": "r²SCAN", "program": "dft", "energy_above_hull_meV_per_atom": 16, "magnetic_order": "antiferromagnetic"}, "notes_on_the_results": {"notes": ["HSE06 puts the valence top at zone-boundary point k = (0.5, 0, 0.5), so the holes' masses may differ from these.", "The gap of these bands, 0.13 eV, is well under HSE06's, 0.51, so their edges may be other states than the real ones, or have other shapes.", "The remaining notes are on the crystal's structure and ground state.", "In r²SCAN, a gap as narrow as this crystal's is often half the real one, or less."]}, "run_times": {"this_property": ["r²SCAN single point with band energies, 7 runs (19 atoms, 175 k-points, spin-polarised): from 29 s (bands at 2 k-points) to 2.9 min (bands at 320 k-points) on 16 vCPUs, summing to 13 min.", "BoltzTraP2, band interpolation and Boltzmann transport (19 atoms, 8 bands, 675 irreducible k-points): 30 s on 4 vCPUs (Intel Xeon).", "Together these used 3.5 vCPU-hours."]}}